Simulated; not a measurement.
{"material": "amorphous Si₀.₉Ti₀.₁O₁.₇₁N₀.₁₉ on 4H-SiC", "family": "amorphous insulators on GaN and silicon carbide", "design": {"channel": "4H-SiC", "host": "Si", "guest": "Ti", "share": 0.1, "nitrogen": 0.1}, "what": "one periodic stack of amorphous Si₀.₉Ti₀.₁O₁.₇₁N₀.₁₉ and 4H-SiC(0001), with two interfaces", "formula": "Ti4C120H24N8O76Si154", "method": "Quenched from the melt with the learned potential PET-MAD, and partly relaxed in r²SCAN with the channel's inner planes held. The barriers use this stack's line-up, HSE06 edges for the channel, and dielectric-dependent PBE0 edges for the vibrating glass. The channel is two mirrored halves, whose backs are capped with hydrogen and face each other across a gap.", "check_against_measurements": {"summary": "Barriers for holes were compared with 18 photoemission values from three groups, mostly of simple oxides on GaN. A change of insulator within one group's values was 0.63 eV off, against 1.03 eV for predicting no change, but among the metal oxides alone it was hardly better than predicting no change. Barriers for electrons failed the same check (1.6 eV off, no better than no change), and oxynitrides, the interface's own dipole and the other properties are unchecked.", "properties": {"barrier for holes": {"bar": "missed, with an error in a change of 0.63 eV, where 0.5 was allowed and predicting no change gives 1.03", "least_change_taken_as_resolved": "0.65 eV"}}, "failed": {"barrier for electrons": "an error in a change of 1.63 eV, against a bar of 0.50 and 1.60 for predicting no change"}}, "caveats": ["The hybrid's gaps of these glasses can miss those of real films by about 2 eV either way. Silica's is 9.9 eV against a measured 8.9 (Afanas'ev and Stesmans, 2000), and MgO's barriers on GaN are 2.3 eV for holes and 0.1 for electrons, against a measured 1.2 and 2.8 (Supardan and colleagues, 2019)."], "caution": "Some of these results are doubtful; see the notes after them.", "against_photoemission": "This very pair wasn't compared. In the check's SiO₂ on 4H-SiC, the insulator's conduction edge over the channel's valence edge is 0.13 eV above one group's measured value, and the barrier for holes is 0.88 eV above one group's measured value. Nitrogen moves the valence edge, and this design may miss by another amount.", "quench_ps": 13.8, "barriers_ev": {"electrons": 1.847, "holes": 2.42}, "r2scan_gap_at_one_k_point_ev": 2.587, "largest_force_left_ev_angstrom": 0.027, "structure_from_learned_potential": {"lattice_angstrom": [[9.228, 5.328, 0.0], [-9.228, 5.328, 0.0], [0.0, 0.0, 44.971]], "sites_fractional": [["Si", 0.9918, 0.489, 0.6116], ["Si", 0.1613, 0.8276, 0.6075], ["Si", 0.9983, 0.9936, 0.6091], ["Si", 0.167, 0.3332, 0.6092], ["Si", 0.3305, 0.6678, 0.6081], ["Si", 0.3259, 0.1637, 0.6093], ["Si", 0.4966, 0.4913, 0.6121], ["Si", 0.665, 0.834, 0.6096], ["Si", 0.4968, 0.0017, 0.6139], ["Si", 0.6644, 0.3302, 0.607], ["Si", 0.8279, 0.6619, 0.6082], ["Si", 0.8333, 0.1621, 0.6073], ["C", 0.1593, 0.659, 0.5957], ["C", 0.3318, 0.9984, 0.5966], ["C", 0.1618, 0.1641, 0.5952], ["C", 0.3351, 0.5, 0.5964], ["C", 0.4987, 0.837, 0.5966], ["C", 0.4956, 0.329, 0.5952], ["C", 0.6599, 0.6623, 0.5966], ["C", 0.8332, 0.9955, 0.595], ["C", 0.6636, 0.1616, 0.596], ["C", 0.8322, 0.4972, 0.5951], ["C", 0.9956, 0.8286, 0.5942], ["C", 0.9999, 0.3308, 0.5952], ["Si", 0.1645, 0.6645, 0.5535], ["Si", 0.3342, 0.0002, 0.5539], ["Si", 0.1655, 0.1662, 0.5533], ["Si", 0.3344, 0.5002, 0.5538], ["Si", 0.5, 0.835, 0.554], ["Si", 0.4989, 0.3329, 0.5533], ["Si", 0.6645, 0.6655, 0.5539], ["Si", 0.8336, 0.999, 0.5532], ["Si", 0.6651, 0.1648, 0.5536], ["Si", 0.834, 0.4998, 0.5533], ["Si", 0.999, 0.8326, 0.5528], ["Si", 0.0004, 0.3335, 0.5534], ["C", 0.1667, 0.5, 0.5395], ["C", 0.3333, 0.8333, 0.5395], ["C", 0.1667, 1.0, 0.5395], ["C", 0.3333, 0.3333, 0.5395], ["C", 0.5, 0.6667, 0.5395], ["C", 0.5, 0.1667, 0.5395], ["C", 0.6667, 0.5, 0.5395], ["C", 0.8333, 0.8333, 0.5395], ["C", 0.6667, 1.0, 0.5395], ["C", 0.8333, 0.3333, 0.5395], ["C", 0.0, 0.6667, 0.5395], ["C", 0.0, 0.1667, 0.5395], ["Si", 0.1667, 0.5, 0.4974], ["Si", 0.3333, 0.8333, 0.4974], ["Si", 0.1667, 1.0, 0.4974], ["Si", 0.3333, 0.3333, 0.4974], ["Si", 0.5, 0.6667, 0.4974], ["Si", 0.5, 0.1667, 0.4974], ["Si", 0.6667, 0.5, 0.4974], ["Si", 0.8333, 0.8333, 0.4974], ["Si", 0.6667, 1.0, 0.4974], ["Si", 0.8333, 0.3333, 0.4974], ["Si", 0.0, 0.6667, 0.4974], ["Si", 0.0, 0.1667, 0.4974], ["C", 0.1667, 0.6667, 0.4834], ["C", 0.3333, 0.0, 0.4834], ["C", 0.1667, 0.1667, 0.4834], ["C", 0.3333, 0.5, 0.4834], ["C", 0.5, 0.8333, 0.4834], ["C", 0.5, 0.3333, 0.4834], ["C", 0.6667, 0.6667, 0.4834], ["C", 0.8333, 0.0, 0.4834], ["C", 0.6667, 0.1667, 0.4834], ["C", 0.8333, 0.5, 0.4834], ["C", 0.0, 0.8333, 0.4834], ["C", 0.0, 0.3333, 0.4834], ["Si", 0.1667, 0.6667, 0.4414], ["Si", 0.3333, 0.0, 0.4414], ["Si", 0.1667, 0.1667, 0.4414], ["Si", 0.3333, 0.5, 0.4414], ["Si", 0.5, 0.8333, 0.4414], ["Si", 0.5, 0.3333, 0.4414], ["Si", 0.6667, 0.6667, 0.4414], ["Si", 0.8333, 0.0, 0.4414], ["Si", 0.6667, 0.1667, 0.4414], ["Si", 0.8333, 0.5, 0.4414], ["Si", 0.0, 0.8333, 0.4414], ["Si", 0.0, 0.3333, 0.4414], ["C", 1.0, 0.5, 0.4275], ["C", 0.1667, 0.8333, 0.4275], ["C", 0.0, 0.0, 0.4275], ["C", 0.1667, 0.3333, 0.4275], ["C", 0.3333, 0.6667, 0.4275], ["C", 0.3333, 0.1667, 0.4275], ["C", 0.5, 0.5, 0.4275], ["C", 0.6667, 0.8333, 0.4275], ["C", 0.5, 1.0, 0.4275], ["C", 0.6667, 0.3333, 0.4275], ["C", 0.8333, 0.6667, 0.4275], ["C", 0.8333, 0.1667, 0.4275], ["Si", 1.0, 0.5, 0.3854], ["Si", 0.1667, 0.8333, 0.3854], ["Si", 0.0, 0.0, 0.3854], ["Si", 0.1667, 0.3333, 0.3854], ["Si", 0.3333, 0.6667, 0.3854], ["Si", 0.3333, 0.1667, 0.3854], ["Si", 0.5, 0.5, 0.3854], ["Si", 0.6667, 0.8333, 0.3854], ["Si", 0.5, 1.0, 0.3854], ["Si", 0.6667, 0.3333, 0.3854], ["Si", 0.8333, 0.6667, 0.3854], ["Si", 0.8333, 0.1667, 0.3854], ["C", 0.1667, 0.6667, 0.3714], ["C", 0.3333, 0.0, 0.3714], ["C", 0.1667, 0.1667, 0.3714], ["C", 0.3333, 0.5, 0.3714], ["C", 0.5, 0.8333, 0.3714], ["C", 0.5, 0.3333, 0.3714], ["C", 0.6667, 0.6667, 0.3714], ["C", 0.8333, 0.0, 0.3714], ["C", 0.6667, 0.1667, 0.3714], ["C", 0.8333, 0.5, 0.3714], ["C", 0.0, 0.8333, 0.3714], ["C", 0.0, 0.3333, 0.3714], ["H", 0.1667, 0.6667, 0.3476], ["H", 0.3333, 0.0, 0.3476], ["H", 0.1667, 0.1667, 0.3476], ["H", 0.3333, 0.5, 0.3476], ["H", 0.5, 0.8333, 0.3476], ["H", 0.5, 0.3333, 0.3476], ["H", 0.6667, 0.6667, 0.3476], ["H", 0.8333, 0.0, 0.3476], ["H", 0.6667, 0.1667, 0.3476], ["H", 0.8333, 0.5, 0.3476], ["H", 0.0, 0.8333, 0.3476], ["H", 0.0, 0.3333, 0.3476], ["Si", 0.0051, 0.5094, 0.0021], ["Si", 0.1712, 0.8394, 0.9968], ["Si", 0.9967, 0.0028, 0.9992], ["Si", 0.1709, 0.3388, 0.9998], ["Si", 0.3355, 0.6739, 0.0028], ["Si", 0.3327, 0.175, 0.0008], ["Si", 0.5013, 0.5115, 0.002], ["Si", 0.6649, 0.8402, 0.0006], ["Si", 0.4987, 0.007, 0.9996], ["Si", 0.6722, 0.3509, 0.9968], ["Si", 0.8314, 0.6743, 0.0014], ["Si", 0.8344, 0.1802, 0.9981], ["C", 0.1702, 0.6766, 0.0146], ["C", 0.3319, 0.0059, 0.013], ["C", 0.1637, 0.1694, 0.0141], ["C", 0.3326, 0.5045, 0.0154], ["C", 0.5016, 0.8427, 0.0151], ["C", 0.503, 0.3424, 0.0129], ["C", 0.6676, 0.6757, 0.0157], ["C", 0.8324, 0.0085, 0.0124], ["C", 0.6663, 0.1774, 0.0117], ["C", 0.8352, 0.5075, 0.0142], ["C", 0.0032, 0.8388, 0.0126], ["C", 0.0035, 0.3396, 0.0135], ["Si", 0.1673, 0.669, 0.0563], ["Si", 0.3323, 0.0001, 0.0555], ["Si", 0.1657, 0.1667, 0.056], ["Si", 0.3328, 0.5002, 0.0567], ["Si", 0.5006, 0.8353, 0.0565], ["Si", 0.5012, 0.3348, 0.0556], ["Si", 0.6668, 0.6683, 0.0568], ["Si", 0.8331, 0.0018, 0.0554], ["Si", 0.6666, 0.1691, 0.055], ["Si", 0.8329, 0.5006, 0.0561], ["Si", 0.0014, 0.8345, 0.0554], ["Si", 0.0007, 0.3339, 0.0558], ["C", 0.1667, 0.5, 0.0699], ["C", 0.3333, 0.8333, 0.0699], ["C", 0.1667, 1.0, 0.0699], ["C", 0.3333, 0.3333, 0.0699], ["C", 0.5, 0.6667, 0.0699], ["C", 0.5, 0.1667, 0.0699], ["C", 0.6667, 0.5, 0.0699], ["C", 0.8333, 0.8333, 0.0699], ["C", 0.6667, 1.0, 0.0699], ["C", 0.8333, 0.3333, 0.0699], ["C", 0.0, 0.6667, 0.0699], ["C", 0.0, 0.1667, 0.0699], ["Si", 0.1667, 0.5, 0.112], ["Si", 0.3333, 0.8333, 0.112], ["Si", 0.1667, 1.0, 0.112], ["Si", 0.3333, 0.3333, 0.112], ["Si", 0.5, 0.6667, 0.112], ["Si", 0.5, 0.1667, 0.112], ["Si", 0.6667, 0.5, 0.112], ["Si", 0.8333, 0.8333, 0.112], ["Si", 0.6667, 1.0, 0.112], ["Si", 0.8333, 0.3333, 0.112], ["Si", 0.0, 0.6667, 0.112], ["Si", 0.0, 0.1667, 0.112], ["C", 0.1667, 0.6667, 0.126], ["C", 0.3333, 0.0, 0.126], ["C", 0.1667, 0.1667, 0.126], ["C", 0.3333, 0.5, 0.126], ["C", 0.5, 0.8333, 0.126], ["C", 0.5, 0.3333, 0.126], ["C", 0.6667, 0.6667, 0.126], ["C", 0.8333, 0.0, 0.126], ["C", 0.6667, 0.1667, 0.126], ["C", 0.8333, 0.5, 0.126], ["C", 0.0, 0.8333, 0.126], ["C", 0.0, 0.3333, 0.126], ["Si", 0.1667, 0.6667, 0.168], ["Si", 0.3333, 0.0, 0.168], ["Si", 0.1667, 0.1667, 0.168], ["Si", 0.3333, 0.5, 0.168], ["Si", 0.5, 0.8333, 0.168], ["Si", 0.5, 0.3333, 0.168], ["Si", 0.6667, 0.6667, 0.168], ["Si", 0.8333, 0.0, 0.168], ["Si", 0.6667, 0.1667, 0.168], ["Si", 0.8333, 0.5, 0.168], ["Si", 0.0, 0.8333, 0.168], ["Si", 0.0, 0.3333, 0.168], ["C", 1.0, 0.5, 0.1818], ["C", 0.1667, 0.8333, 0.1818], ["C", 0.0, 0.0, 0.1818], ["C", 0.1667, 0.3333, 0.1818], ["C", 0.3333, 0.6667, 0.1818], ["C", 0.3333, 0.1667, 0.1818], ["C", 0.5, 0.5, 0.1818], ["C", 0.6667, 0.8333, 0.1818], ["C", 0.5, 1.0, 0.1818], ["C", 0.6667, 0.3333, 0.1818], ["C", 0.8333, 0.6667, 0.1818], ["C", 0.8333, 0.1667, 0.1818], ["Si", 1.0, 0.5, 0.224], ["Si", 0.1667, 0.8333, 0.224], ["Si", 0.0, 0.0, 0.224], ["Si", 0.1667, 0.3333, 0.224], ["Si", 0.3333, 0.6667, 0.224], ["Si", 0.3333, 0.1667, 0.224], ["Si", 0.5, 0.5, 0.224], ["Si", 0.6667, 0.8333, 0.224], ["Si", 0.5, 1.0, 0.224], ["Si", 0.6667, 0.3333, 0.224], ["Si", 0.8333, 0.6667, 0.224], ["Si", 0.8333, 0.1667, 0.224], ["C", 0.1667, 0.6667, 0.238], ["C", 0.3333, 0.0, 0.238], ["C", 0.1667, 0.1667, 0.238], ["C", 0.3333, 0.5, 0.238], ["C", 0.5, 0.8333, 0.238], ["C", 0.5, 0.3333, 0.238], ["C", 0.6667, 0.6667, 0.238], ["C", 0.8333, 0.0, 0.238], ["C", 0.6667, 0.1667, 0.238], ["C", 0.8333, 0.5, 0.238], ["C", 0.0, 0.8333, 0.238], ["C", 0.0, 0.3333, 0.238], ["H", 0.1667, 0.6667, 0.2618], ["H", 0.3333, 0.0, 0.2618], ["H", 0.1667, 0.1667, 0.2618], ["H", 0.3333, 0.5, 0.2618], ["H", 0.5, 0.8333, 0.2618], ["H", 0.5, 0.3333, 0.2618], ["H", 0.6667, 0.6667, 0.2618], ["H", 0.8333, 0.0, 0.2618], ["H", 0.6667, 0.1667, 0.2618], ["H", 0.8333, 0.5, 0.2618], ["H", 0.0, 0.8333, 0.2618], ["H", 0.0, 0.3333, 0.2618], ["Si", 0.494, 0.6774, 0.9518], ["Si", 0.8843, 0.1496, 0.8383], ["O", 0.0475, 0.4271, 0.7699], ["O", 0.8292, 0.6788, 0.7302], ["Si", 0.3285, 0.6916, 0.9021], ["Si", 0.9168, 0.0842, 0.7175], ["O", 0.7504, 0.8106, 0.8616], ["O", 0.529, 0.4761, 0.7325], ["O", 0.3929, 0.8605, 0.9117], ["Si", 0.3528, 0.3701, 0.7349], ["O", 0.2505, 0.0657, 0.8088], ["Si", 0.2657, 0.2622, 0.9421], ["O", 0.4586, 0.4886, 0.8679], ["O", 0.6531, 0.335, 0.8699], ["N", 0.968, 0.5464, 0.8558], ["O", 0.9457, 0.8589, 0.7721], ["O", 0.1999, 0.7625, 0.8262], ["O", 0.3543, 0.6768, 0.9667], ["Si", 0.3172, 0.4121, 0.67], ["O", 0.3892, 0.0899, 0.9183], ["Si", 0.8216, 0.7501, 0.7947], ["O", 0.2676, 0.7057, 0.7511], ["O", 0.9797, 0.9877, 0.9631], ["O", 0.7631, 0.9723, 0.7022], ["O", 0.9912, 0.984, 0.7214], ["O", 0.7206, 0.4867, 0.6889], ["O", 0.7149, 0.0213, 0.837], ["O", 0.1508, 0.8274, 0.6435], ["O", 0.8382, 0.1571, 0.6433], ["Si", 0.0752, 0.6512, 0.9413], ["O", 0.1856, 0.3469, 0.6456], ["O", 0.8532, 0.2761, 0.8501], ["O", 0.9684, 0.4518, 0.6477], ["O", 0.9809, 0.2291, 0.6962], ["O", 0.3859, 0.0379, 0.8572], ["Si", 0.9805, 0.0192, 0.9279], ["O", 0.3863, 0.3662, 0.9191], ["N", 0.255, 0.6241, 0.868], ["O", 0.1758, 0.619, 0.9202], ["N", 0.1862, 0.8281, 0.9567], ["Ti", 0.8406, 0.2212, 0.9214], ["O", 0.3082, 0.2317, 0.757], ["O", 0.5, 0.8064, 0.6893], ["Si", 0.2382, 0.0343, 0.845], ["O", 0.1324, 0.8414, 0.737], ["O", 0.3024, 0.1639, 0.6451], ["Si", 0.2631, 0.817, 0.7256], ["O", 0.1921, 0.335, 0.9634], ["O", 0.2918, 0.4683, 0.7499], ["O", 0.8371, 0.2119, 0.9626], ["O", 0.9863, 0.3742, 0.9001], ["Ti", 0.2946, 0.3572, 0.8474], ["Si", 0.6848, 0.3194, 0.7845], ["Si", 0.6888, 0.5445, 0.7473], ["O", 0.8126, 0.6752, 0.9655], ["O", 0.9177, 0.1473, 0.7498], ["Si", 0.7966, 0.3938, 0.8485], ["O", 0.9028, 0.6929, 0.8168], ["N", 0.4826, 0.4534, 0.6517], ["O", 0.1427, 0.1452, 0.9209], ["O", 0.4869, 0.7773, 0.8358], ["Si", 0.7994, 0.657, 0.6802], ["O", 0.6763, 0.8579, 0.6453], ["O", 0.6857, 0.6126, 0.7791], ["Si", 0.9792, 0.841, 0.7376], ["O", 0.1247, 0.3672, 0.852], ["O", 0.3535, 0.3452, 0.8101], ["Si", 0.3548, 0.2152, 0.7908], ["O", 0.6854, 0.7081, 0.6882], ["O", 0.9635, 0.1964, 0.8061], ["O", 0.4147, 0.9683, 0.7146], ["O", 0.7645, 0.2271, 0.7793], ["O", 0.6619, 0.3306, 0.6431], ["O", 0.2781, 0.5908, 0.8029], ["Si", 0.6606, 0.8407, 0.681], ["Si", 0.9272, 0.9131, 0.8688], ["O", 0.9204, 0.6018, 0.9245], ["Si", 0.3566, 0.9463, 0.9377], ["Si", 0.2216, 0.5505, 0.7681], ["Si", 0.0796, 0.8958, 0.6648], ["O", 0.3268, 0.1857, 0.9648], ["O", 0.4909, 0.0113, 0.6513], ["Si", 0.0736, 0.4717, 0.8703], ["O", 0.2213, 0.7226, 0.6949], ["N", 0.4582, 0.6492, 0.9148], ["Si", 0.6632, 0.8517, 0.8361], ["O", 0.9598, 0.0745, 0.8579], ["O", 0.8154, 0.6556, 0.6439], ["O", 0.502, 0.5385, 0.966], ["O", 0.9401, 0.8902, 0.9045], ["O", 0.4818, 0.9997, 0.9634], ["N", 0.0678, 0.8852, 0.8543], ["O", 0.6401, 0.8206, 0.9641], ["Si", 0.3109, 0.1659, 0.6819], ["O", 0.9679, 0.7715, 0.6871], ["O", 0.8705, 0.074, 0.9186], ["Si", 0.497, 0.517, 0.9029], ["Si", 0.9278, 0.2552, 0.7758], ["Ti", 0.5179, 0.1522, 0.8864], ["Si", 0.3373, 0.6914, 0.6789], ["Si", 0.521, 0.0781, 0.687], ["O", 0.6963, 0.1733, 0.6915], ["Si", 0.0354, 0.7187, 0.839], ["O", 0.7258, 0.4186, 0.7548], ["O", 0.1984, 0.0008, 0.6886], ["O", 0.006, 0.9739, 0.6458], ["Ti", 0.874, 0.2799, 0.6727], ["O", 0.3245, 0.6824, 0.6437], ["O", 0.6627, 0.138, 0.9037], ["Si", 0.7634, 0.5498, 0.9403], ["O", 0.7388, 0.8314, 0.8068], ["O", 0.3134, 0.5373, 0.6889], ["N", 0.2884, 0.2961, 0.6989], ["O", 0.6905, 0.3951, 0.9602], ["Si", 0.5832, 0.3751, 0.6685], ["O", 0.6574, 0.5537, 0.9148], ["O", 0.5111, 0.2253, 0.7878], ["N", 0.484, 0.2176, 0.6883], ["Si", 0.3088, 0.694, 0.8324], ["O", 0.7455, 0.406, 0.8154], ["O", 0.2533, 0.1825, 0.8601], ["O", 0.0185, 0.5256, 0.9665]]}, "structure_after_r2scan": {"lattice_angstrom": [[9.228, 5.328, 0.0], [-9.228, 5.328, 0.0], [0.0, 0.0, 44.971]], "sites_fractional": [["Si", 0.9922, 0.4864, 0.6117], ["Si", 0.1623, 0.8256, 0.6075], ["Si", 0.9988, 0.9912, 0.6094], ["Si", 0.1678, 0.331, 0.6094], ["Si", 0.3313, 0.6652, 0.6083], ["Si", 0.3264, 0.1609, 0.6092], ["Si", 0.4973, 0.4889, 0.612], ["Si", 0.666, 0.8318, 0.6097], ["Si", 0.4981, 0.9992, 0.6135], ["Si", 0.6649, 0.3283, 0.6068], ["Si", 0.8288, 0.6599, 0.6082], ["Si", 0.8338, 0.1601, 0.6073], ["C", 0.1606, 0.6575, 0.5959], ["C", 0.3323, 0.9962, 0.5966], ["C", 0.1623, 0.1621, 0.5954], ["C", 0.3352, 0.498, 0.5964], ["C", 0.4995, 0.8342, 0.5967], ["C", 0.4959, 0.3266, 0.5951], ["C", 0.661, 0.6609, 0.5966], ["C", 0.8336, 0.9935, 0.5951], ["C", 0.6646, 0.1603, 0.5958], ["C", 0.8325, 0.4955, 0.5951], ["C", 0.9964, 0.8265, 0.5943], ["C", 0.0006, 0.3286, 0.5953], ["Si", 0.1644, 0.664, 0.5536], ["Si", 0.3342, 0.9998, 0.5539], ["Si", 0.1653, 0.1657, 0.5535], ["Si", 0.3345, 0.4998, 0.5539], ["Si", 0.5002, 0.8346, 0.5541], ["Si", 0.4988, 0.3325, 0.5534], ["Si", 0.6646, 0.6651, 0.554], ["Si", 0.8339, 0.9987, 0.5533], ["Si", 0.6653, 0.1645, 0.5536], ["Si", 0.8342, 0.4997, 0.5533], ["Si", 0.999, 0.8322, 0.553], ["Si", 0.0006, 0.3331, 0.5535], ["C", 0.1667, 0.5, 0.5395], ["C", 0.3333, 0.8333, 0.5395], ["C", 0.1667, 1.0, 0.5395], ["C", 0.3333, 0.3333, 0.5395], ["C", 0.5, 0.6667, 0.5395], ["C", 0.5, 0.1667, 0.5395], ["C", 0.6667, 0.5, 0.5395], ["C", 0.8333, 0.8333, 0.5395], ["C", 0.6667, 1.0, 0.5395], ["C", 0.8333, 0.3333, 0.5395], ["C", 0.0, 0.6667, 0.5395], ["C", 0.0, 0.1667, 0.5395], ["Si", 0.1667, 0.5, 0.4974], ["Si", 0.3333, 0.8333, 0.4974], ["Si", 0.1667, 1.0, 0.4974], ["Si", 0.3333, 0.3333, 0.4974], ["Si", 0.5, 0.6667, 0.4974], ["Si", 0.5, 0.1667, 0.4974], ["Si", 0.6667, 0.5, 0.4974], ["Si", 0.8333, 0.8333, 0.4974], ["Si", 0.6667, 1.0, 0.4974], ["Si", 0.8333, 0.3333, 0.4974], ["Si", 0.0, 0.6667, 0.4974], ["Si", 0.0, 0.1667, 0.4974], ["C", 0.1667, 0.6667, 0.4834], ["C", 0.3333, 0.0, 0.4834], ["C", 0.1667, 0.1667, 0.4834], ["C", 0.3333, 0.5, 0.4834], ["C", 0.5, 0.8333, 0.4834], ["C", 0.5, 0.3333, 0.4834], ["C", 0.6667, 0.6667, 0.4834], ["C", 0.8333, 0.0, 0.4834], ["C", 0.6667, 0.1667, 0.4834], ["C", 0.8333, 0.5, 0.4834], ["C", 0.0, 0.8333, 0.4834], ["C", 0.0, 0.3333, 0.4834], ["Si", 0.1667, 0.6667, 0.4414], ["Si", 0.3333, 0.0, 0.4414], ["Si", 0.1667, 0.1667, 0.4414], ["Si", 0.3333, 0.5, 0.4414], ["Si", 0.5, 0.8333, 0.4414], ["Si", 0.5, 0.3333, 0.4414], ["Si", 0.6667, 0.6667, 0.4414], ["Si", 0.8333, 0.0, 0.4414], ["Si", 0.6667, 0.1667, 0.4414], ["Si", 0.8333, 0.5, 0.4414], ["Si", 0.0, 0.8333, 0.4414], ["Si", 0.0, 0.3333, 0.4414], ["C", 1.0, 0.5, 0.4275], ["C", 0.1667, 0.8333, 0.4275], ["C", 0.0, 0.0, 0.4275], ["C", 0.1667, 0.3333, 0.4275], ["C", 0.3333, 0.6667, 0.4275], ["C", 0.3333, 0.1667, 0.4275], ["C", 0.5, 0.5, 0.4275], ["C", 0.6667, 0.8333, 0.4275], ["C", 0.5, 1.0, 0.4275], ["C", 0.6667, 0.3333, 0.4275], ["C", 0.8333, 0.6667, 0.4275], ["C", 0.8333, 0.1667, 0.4275], ["Si", 1.0, 0.5, 0.3854], ["Si", 0.1667, 0.8333, 0.3854], ["Si", 0.0, 0.0, 0.3854], ["Si", 0.1667, 0.3333, 0.3854], ["Si", 0.3333, 0.6667, 0.3854], ["Si", 0.3333, 0.1667, 0.3854], ["Si", 0.5, 0.5, 0.3854], ["Si", 0.6667, 0.8333, 0.3854], ["Si", 0.5, 1.0, 0.3854], ["Si", 0.6667, 0.3333, 0.3854], ["Si", 0.8333, 0.6667, 0.3854], ["Si", 0.8333, 0.1667, 0.3854], ["C", 0.1667, 0.6667, 0.3714], ["C", 0.3333, 0.0, 0.3714], ["C", 0.1667, 0.1667, 0.3714], ["C", 0.3333, 0.5, 0.3714], ["C", 0.5, 0.8333, 0.3714], ["C", 0.5, 0.3333, 0.3714], ["C", 0.6667, 0.6667, 0.3714], ["C", 0.8333, 0.0, 0.3714], ["C", 0.6667, 0.1667, 0.3714], ["C", 0.8333, 0.5, 0.3714], ["C", 0.0, 0.8333, 0.3714], ["C", 0.0, 0.3333, 0.3714], ["H", 0.1667, 0.6667, 0.3476], ["H", 0.3333, 0.0, 0.3476], ["H", 0.1667, 0.1667, 0.3476], ["H", 0.3333, 0.5, 0.3476], ["H", 0.5, 0.8333, 0.3476], ["H", 0.5, 0.3333, 0.3476], ["H", 0.6667, 0.6667, 0.3476], ["H", 0.8333, 0.0, 0.3476], ["H", 0.6667, 0.1667, 0.3476], ["H", 0.8333, 0.5, 0.3476], ["H", 0.0, 0.8333, 0.3476], ["H", 0.0, 0.3333, 0.3476], ["Si", 0.0054, 0.5065, 0.002], ["Si", 0.1714, 0.8359, 0.9967], ["Si", 0.9976, 1.0, 0.9992], ["Si", 0.1715, 0.3366, 0.0], ["Si", 0.3363, 0.671, 0.0025], ["Si", 0.3326, 0.172, 0.0005], ["Si", 0.5019, 0.5085, 0.002], ["Si", 0.6656, 0.8373, 0.0006], ["Si", 0.499, 0.0042, 0.9994], ["Si", 0.6729, 0.3474, 0.997], ["Si", 0.832, 0.6713, 0.0013], ["Si", 0.8356, 0.1765, 0.998], ["C", 0.1709, 0.6736, 0.0145], ["C", 0.3326, 0.0038, 0.0128], ["C", 0.1642, 0.167, 0.0141], ["C", 0.3333, 0.5025, 0.0154], ["C", 0.502, 0.8405, 0.0149], ["C", 0.503, 0.3393, 0.0128], ["C", 0.6685, 0.6731, 0.0156], ["C", 0.8334, 0.0059, 0.0123], ["C", 0.6672, 0.1745, 0.0114], ["C", 0.8361, 0.5052, 0.0142], ["C", 0.0035, 0.8362, 0.0125], ["C", 0.0037, 0.3372, 0.0134], ["Si", 0.1675, 0.6686, 0.0562], ["Si", 0.3322, 0.9997, 0.0554], ["Si", 0.1656, 0.1662, 0.0559], ["Si", 0.3328, 0.4999, 0.0566], ["Si", 0.5006, 0.8349, 0.0563], ["Si", 0.5011, 0.3343, 0.0555], ["Si", 0.6669, 0.6679, 0.0567], ["Si", 0.8331, 0.0012, 0.0553], ["Si", 0.6667, 0.1684, 0.0549], ["Si", 0.8331, 0.5002, 0.056], ["Si", 0.0015, 0.8338, 0.0553], ["Si", 0.0007, 0.3334, 0.0557], ["C", 0.1667, 0.5, 0.0699], ["C", 0.3333, 0.8333, 0.0699], ["C", 0.1667, 1.0, 0.0699], ["C", 0.3333, 0.3333, 0.0699], ["C", 0.5, 0.6667, 0.0699], ["C", 0.5, 0.1667, 0.0699], ["C", 0.6667, 0.5, 0.0699], ["C", 0.8333, 0.8333, 0.0699], ["C", 0.6667, 1.0, 0.0699], ["C", 0.8333, 0.3333, 0.0699], ["C", 0.0, 0.6667, 0.0699], ["C", 0.0, 0.1667, 0.0699], ["Si", 0.1667, 0.5, 0.112], ["Si", 0.3333, 0.8333, 0.112], ["Si", 0.1667, 1.0, 0.112], ["Si", 0.3333, 0.3333, 0.112], ["Si", 0.5, 0.6667, 0.112], ["Si", 0.5, 0.1667, 0.112], ["Si", 0.6667, 0.5, 0.112], ["Si", 0.8333, 0.8333, 0.112], ["Si", 0.6667, 1.0, 0.112], ["Si", 0.8333, 0.3333, 0.112], ["Si", 0.0, 0.6667, 0.112], ["Si", 0.0, 0.1667, 0.112], ["C", 0.1667, 0.6667, 0.126], ["C", 0.3333, 0.0, 0.126], ["C", 0.1667, 0.1667, 0.126], ["C", 0.3333, 0.5, 0.126], ["C", 0.5, 0.8333, 0.126], ["C", 0.5, 0.3333, 0.126], ["C", 0.6667, 0.6667, 0.126], ["C", 0.8333, 0.0, 0.126], ["C", 0.6667, 0.1667, 0.126], ["C", 0.8333, 0.5, 0.126], ["C", 0.0, 0.8333, 0.126], ["C", 0.0, 0.3333, 0.126], ["Si", 0.1667, 0.6667, 0.168], ["Si", 0.3333, 0.0, 0.168], ["Si", 0.1667, 0.1667, 0.168], ["Si", 0.3333, 0.5, 0.168], ["Si", 0.5, 0.8333, 0.168], ["Si", 0.5, 0.3333, 0.168], ["Si", 0.6667, 0.6667, 0.168], ["Si", 0.8333, 0.0, 0.168], ["Si", 0.6667, 0.1667, 0.168], ["Si", 0.8333, 0.5, 0.168], ["Si", 0.0, 0.8333, 0.168], ["Si", 0.0, 0.3333, 0.168], ["C", 1.0, 0.5, 0.1818], ["C", 0.1667, 0.8333, 0.1818], ["C", 0.0, 0.0, 0.1818], ["C", 0.1667, 0.3333, 0.1818], ["C", 0.3333, 0.6667, 0.1818], ["C", 0.3333, 0.1667, 0.1818], ["C", 0.5, 0.5, 0.1818], ["C", 0.6667, 0.8333, 0.1818], ["C", 0.5, 1.0, 0.1818], ["C", 0.6667, 0.3333, 0.1818], ["C", 0.8333, 0.6667, 0.1818], ["C", 0.8333, 0.1667, 0.1818], ["Si", 1.0, 0.5, 0.224], ["Si", 0.1667, 0.8333, 0.224], ["Si", 0.0, 0.0, 0.224], ["Si", 0.1667, 0.3333, 0.224], ["Si", 0.3333, 0.6667, 0.224], ["Si", 0.3333, 0.1667, 0.224], ["Si", 0.5, 0.5, 0.224], ["Si", 0.6667, 0.8333, 0.224], ["Si", 0.5, 1.0, 0.224], ["Si", 0.6667, 0.3333, 0.224], ["Si", 0.8333, 0.6667, 0.224], ["Si", 0.8333, 0.1667, 0.224], ["C", 0.1667, 0.6667, 0.238], ["C", 0.3333, 0.0, 0.238], ["C", 0.1667, 0.1667, 0.238], ["C", 0.3333, 0.5, 0.238], ["C", 0.5, 0.8333, 0.238], ["C", 0.5, 0.3333, 0.238], ["C", 0.6667, 0.6667, 0.238], ["C", 0.8333, 0.0, 0.238], ["C", 0.6667, 0.1667, 0.238], ["C", 0.8333, 0.5, 0.238], ["C", 0.0, 0.8333, 0.238], ["C", 0.0, 0.3333, 0.238], ["H", 0.1667, 0.6667, 0.2618], ["H", 0.3333, 0.0, 0.2618], ["H", 0.1667, 0.1667, 0.2618], ["H", 0.3333, 0.5, 0.2618], ["H", 0.5, 0.8333, 0.2618], ["H", 0.5, 0.3333, 0.2618], ["H", 0.6667, 0.6667, 0.2618], ["H", 0.8333, 0.0, 0.2618], ["H", 0.6667, 0.1667, 0.2618], ["H", 0.8333, 0.5, 0.2618], ["H", 0.0, 0.8333, 0.2618], ["H", 0.0, 0.3333, 0.2618], ["Si", 0.4968, 0.6736, 0.9518], ["Si", 0.8931, 0.1357, 0.8382], ["O", 0.0561, 0.4182, 0.7702], ["O", 0.8343, 0.6664, 0.7302], ["Si", 0.331, 0.6833, 0.9023], ["Si", 0.9223, 0.0763, 0.717], ["O", 0.7621, 0.7989, 0.8623], ["O", 0.5355, 0.4637, 0.7329], ["O", 0.3937, 0.8519, 0.9119], ["Si", 0.3589, 0.3602, 0.7351], ["O", 0.2598, 0.0526, 0.8087], ["Si", 0.2634, 0.2584, 0.9423], ["O", 0.4661, 0.4792, 0.868], ["O", 0.6594, 0.3215, 0.8689], ["N", 0.9758, 0.5312, 0.8555], ["O", 0.9492, 0.846, 0.772], ["O", 0.2091, 0.7493, 0.8263], ["O", 0.3563, 0.6729, 0.9664], ["Si", 0.3183, 0.4061, 0.6703], ["O", 0.3904, 0.0818, 0.9173], ["Si", 0.8289, 0.7339, 0.7948], ["O", 0.2745, 0.6974, 0.7509], ["O", 0.9823, 0.9823, 0.963], ["O", 0.7657, 0.9675, 0.7025], ["O", 0.9914, 0.9714, 0.7211], ["O", 0.7227, 0.4809, 0.6887], ["O", 0.7247, 0.0061, 0.8367], ["O", 0.1514, 0.8232, 0.6435], ["O", 0.8385, 0.1512, 0.6433], ["Si", 0.0768, 0.6448, 0.9409], ["O", 0.1867, 0.3432, 0.6458], ["O", 0.8601, 0.2606, 0.8503], ["O", 0.969, 0.4468, 0.6477], ["O", 0.9859, 0.2201, 0.6954], ["O", 0.3954, 0.0206, 0.8566], ["Si", 0.9816, 0.0102, 0.9278], ["O", 0.3841, 0.3607, 0.9191], ["N", 0.2616, 0.6116, 0.8682], ["O", 0.1753, 0.6108, 0.9193], ["N", 0.1875, 0.8218, 0.9563], ["Ti", 0.8433, 0.2064, 0.9211], ["O", 0.3146, 0.2215, 0.7572], ["O", 0.5028, 0.7991, 0.6895], ["Si", 0.2483, 0.0201, 0.8448], ["O", 0.1369, 0.8325, 0.737], ["O", 0.3023, 0.1582, 0.645], ["Si", 0.2691, 0.8103, 0.7258], ["O", 0.193, 0.333, 0.9637], ["O", 0.3012, 0.4609, 0.75], ["O", 0.8411, 0.2023, 0.9622], ["O", 0.9932, 0.3587, 0.9003], ["Ti", 0.3033, 0.3427, 0.8481], ["Si", 0.693, 0.3053, 0.7838], ["Si", 0.6958, 0.5302, 0.7472], ["O", 0.815, 0.6686, 0.9653], ["O", 0.9318, 0.142, 0.7494], ["Si", 0.8043, 0.379, 0.848], ["O", 0.9142, 0.6797, 0.8164], ["N", 0.4831, 0.4486, 0.6518], ["O", 0.1385, 0.1456, 0.9207], ["O", 0.4959, 0.7632, 0.8366], ["Si", 0.8017, 0.651, 0.68], ["O", 0.6785, 0.8522, 0.6455], ["O", 0.6942, 0.5941, 0.7795], ["Si", 0.9825, 0.8298, 0.7374], ["O", 0.1344, 0.3538, 0.8526], ["O", 0.3628, 0.3319, 0.8108], ["Si", 0.363, 0.2035, 0.7908], ["O", 0.6902, 0.7041, 0.6889], ["O", 0.9725, 0.1855, 0.8061], ["O", 0.4196, 0.9627, 0.7144], ["O", 0.772, 0.2121, 0.7787], ["O", 0.6623, 0.3274, 0.6427], ["O", 0.2888, 0.5818, 0.8026], ["Si", 0.6639, 0.8354, 0.6812], ["Si", 0.9393, 0.9019, 0.8689], ["O", 0.9212, 0.5926, 0.9241], ["Si", 0.3573, 0.9397, 0.9375], ["Si", 0.2302, 0.5426, 0.7681], ["Si", 0.0805, 0.891, 0.6649], ["O", 0.3237, 0.1792, 0.9644], ["O", 0.4947, 0.007, 0.6511], ["Si", 0.081, 0.4573, 0.8706], ["O", 0.2249, 0.7171, 0.695], ["N", 0.4626, 0.6436, 0.9148], ["Si", 0.6721, 0.8362, 0.8366], ["O", 0.9715, 0.0625, 0.8575], ["O", 0.8164, 0.6518, 0.6439], ["O", 0.5033, 0.5344, 0.966], ["O", 0.9548, 0.8837, 0.9047], ["O", 0.4821, 0.9962, 0.9632], ["N", 0.0778, 0.8717, 0.8543], ["O", 0.6417, 0.817, 0.964], ["Si", 0.3133, 0.1596, 0.6817], ["O", 0.9703, 0.7647, 0.6872], ["O", 0.8608, 0.0507, 0.9178], ["Si", 0.4995, 0.5097, 0.9032], ["Si", 0.9376, 0.2456, 0.7758], ["Ti", 0.5214, 0.1406, 0.8859], ["Si", 0.3402, 0.6848, 0.679], ["Si", 0.5251, 0.0739, 0.6866], ["O", 0.7006, 0.169, 0.6912], ["Si", 0.0448, 0.7045, 0.839], ["O", 0.7335, 0.4037, 0.7538], ["O", 0.2006, 0.9949, 0.6886], ["O", 0.0061, 0.9688, 0.6461], ["Ti", 0.8785, 0.2745, 0.6727], ["O", 0.3269, 0.6764, 0.6439], ["O", 0.6644, 0.1273, 0.9043], ["Si", 0.7659, 0.5421, 0.9404], ["O", 0.7433, 0.8111, 0.8074], ["O", 0.3137, 0.5304, 0.6893], ["N", 0.292, 0.2899, 0.6992], ["O", 0.6921, 0.3886, 0.9603], ["Si", 0.5843, 0.3705, 0.6683], ["O", 0.6586, 0.5437, 0.915], ["O", 0.5192, 0.2134, 0.7874], ["N", 0.4866, 0.212, 0.6879], ["Si", 0.3182, 0.6812, 0.8327], ["O", 0.7568, 0.3918, 0.8146], ["O", 0.2668, 0.1681, 0.8608], ["O", 0.0204, 0.5212, 0.9664]]}, "definitions": "The barrier for holes is the channel's valence edge less the insulator's, and that for electrons is the insulator's conduction edge less the channel's. By our own rule, the glass's valence edge passes over one filled level for every 20 anions, which in oxides usually puts it 0.2 to 0.7 eV under the highest, and with nitrogen can put it further. Its conduction edge passes over up to as many empty levels that are spread over fewer than ten atoms.", "notes_on_the_results": {"known_limit": "Against 12 measured cases on GaN and SiC, ten of this method's conduction edges were within about 0.8 eV, as often high as low. MgO's was about 3 eV too low, and that of an oxide of Al and Ti 1.5 eV too high. So a change in the barrier for electrons between insulators was no better than predicting none. "}, "run_times": ["r²SCAN and HSE06 on the channel's crystal (8 atoms): 8 s on 16 vCPUs (Intel Xeon).", "melt, quench and vibrations of the glass with PET-MAD, 6 runs (116 atoms): 2,760 to 3,113 s each on 4 vCPUs (AMD EPYC).", "r²SCAN relaxation of the glass in the DFT code, 6 runs (116 atoms): 142 to 260 s each on 16 vCPUs (AMD EPYC).", "levels of the glass in the DFT code, once with HSE06 and twice with dielectric-dependent PBE0, 6 runs (116 atoms): 180 to 379 s each on 16 vCPUs (AMD EPYC, Intel Xeon).", "melt and quench of the insulator on the channel with PET-MAD, 10 runs (290 atoms): 681 to 2,404 s each on 16 vCPUs (AMD EPYC, Intel Xeon).", "r²SCAN relaxation of the stack in the DFT code, 10 runs (386 atoms): 150 to 489 s each on 16 vCPUs (AMD EPYC, Intel Xeon)."]}